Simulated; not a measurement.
{"formula": "CeAmZr2O7", "space_group": "Imma", "property": "effective masses", "method": {"name": "r²SCAN+U without spin–orbit coupling or phonons, as the bare bands' conductivity masses, averaged over each edge's carriers at 300 K", "program": "The DFT code and BoltzTraP2 26.3.1"}, "notes": ["A carrier's mass is the harmonic mean over directions.", "The distance to the next band is the least at one k-point, among the states within 0.1 eV of the edge.", "A density-of-states mass is that of one band with both spins which would hold as many carriers.", "The moments are held in their order, which a real crystal may have lost at 300 K. Another order, even of nearly the same energy, can halve or double a heavy mass.", "Values are capped at 50 mₑ. A heavier mass is only rough, and the interpolation's noise can make it far too light.", "These masses can depend strongly on the U, and with the same U two codes differed by a quarter in one of our tests. Real carriers in such a crystal may hop as small polarons, which are left out.", "In reality an actinide's 5f bands are much changed by spin–orbit coupling and by correlation, which are left out, so the figures for any edge that is made of them are only a rough guide.", "Coordinates of k are in the reciprocal axes of the conventional cell.", "The remaining notes are on the crystal's structure and ground state.", "One compound that might be among its lowest competing phases, Ce₅Am₁₁O₂₄ (structure by analogy, space group P1, with 40 atoms in its primitive cell), went uncalculated, so the energy above the hull may be too low.", "Nearly all the compounds of Am from which the hull is built are copies of like elements' compounds, so a missing competing phase is likelier than usual.", "A partly filled 5f shell has several states in r²SCAN, and a calculation can end in one that is up to 0.1 eV per atom above the lowest, with another gap and another ranking of the magnetic orders. In our tests against measurement, r²SCAN bound trivalent americium too weakly, by about 0.8 eV for each Am atom, and tetravalent by 0.4. So it can make americium divalent where it really isn't.", "The ground state's moments on americium are the spins alone, without the orbital moments that spin–orbit coupling brings. In trivalent americium, the usual kind, the orbital moment cancels the spin, so americium may really have no moment.", "r²SCAN puts the filled 5f levels of americium too high and the empty ones too low, so the real gap may be much wider than r²SCAN's, as it was by 1.5 to 2 eV in our tests of three dioxides.", "The ground state's two gaps alone don't show whether spin–orbit coupling has inverted the bands.", "r²SCAN+U can choose the wrong magnetic order, or give one to a crystal that really has none."], "caution": "Some of these results are doubtful; see the notes after them.", "structure": {"cell": {"a": 7.58, "b": 7.563, "c": 10.703}, "sites": [["Ce", "4a", 0, 0, 0], ["Am", "4c", 0.25, 0.25, 0.25], ["Zr", "4b", 0, 0, 0.5], ["Zr", "4d", 0.25, 0.25, 0.75], ["O", "4e", 0, 0.25, 0.1273], ["O", "4e", 0, 0.25, 0.4147], ["O", "4e", 0, 0.25, 0.8339], ["O", "16j", 0.2089, 0.0406, 0.6252]], "relaxed_in": "r²SCAN+U (U = 1 eV on Ce)", "starting_structure": "a guess, made by putting other elements into another crystal's structure, with its cell estimated from like compounds, by learned potentials and a fit to DFT's volumes"}, "values": {"electron_mass_mₑ": 19, "electron_masses_by_direction_mₑ": {"along b": 10, "along a": 30, "along c": 37}, "electron_density_of_states_mass_mₑ": 9.7, "effective_density_of_conduction_states_at_300_K_per_cm3": 7.5e+20, "conduction_bottom_at": "zone-boundary point k = (0.5, 0, 0.5)", "distance_to_the_next_conduction_band_of_its_spin_eV": 0.0, "distance_to_the_conduction_bottom_of_the_other_spin_eV": 1.33, "hole_mass_mₑ": 23, "hole_masses_by_direction_mₑ": {"along b": 9.8, "along a": 36, "along c": "over 50"}, "hole_density_of_states_mass_mₑ": 10, "effective_density_of_valence_states_at_300_K_per_cm3": 7.9e+20, "valence_top_at": "Γ", "distance_to_the_next_valence_band_of_its_spin_eV": 0.01, "distance_to_the_valence_top_of_the_other_spin_eV": 2.68}, "ground_state": {"method": "r²SCAN+U", "program": "dft", "energy_above_hull_meV_per_atom": 0, "magnetic_order": "ferromagnetic"}, "notes_on_the_results": {"notes": ["Holes, whose edge lies at Γ: 9.81 mₑ along b, 36.5 along a and 500 along c, with a harmonic mean of 22.9. Their density-of-states mass, that of one band with both spins which would hold as many carriers as all their valleys do, is 9.98 mₑ. At the edge's own wavevector, the next band of its spin lies 0.15 eV lower. Among the states within 0.1 eV of the edge, that vertical distance falls to about 0.01 eV. The other spin's edge lies about 2.68 eV lower.", "The gap of these bands, 0.18 eV, is well under HSE06's, 2.46, so their edges may be other states than the real ones, or have other shapes.", "The conduction band may be cerium's 4f, which r²SCAN misplaces."], "on_the_method": {"known_error": "We have no test on magnets or on bands as narrow as its electrons' and holes', whose masses depend strongly on the functional and the U, and whose real carriers often hop as small polarons."}}, "run_times": {"this_property": ["r²SCAN+U single point with band energies, 4 runs (22 atoms, 128 k-points, spin-polarised): from 75 s (bands at 38 k-points) to 3.9 min (bands at 320 k-points) on 16 vCPUs (Intel Xeon), summing to 10 min.", "BoltzTraP2, band interpolation and Boltzmann transport (22 atoms, 4 bands, 126 irreducible k-points): 5 s on 4 vCPUs (AMD EPYC).", "Together these used 2.7 vCPU-hours."]}}